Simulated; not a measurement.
{"series": "Guests making the same hops into vacancies of amorphous Ta₂N, in which only the guest changes", "guest": "La", "host": "amorphous Ta₂N", "what": "One La atom on a site of Ta, hopping into a vacancy of that site's element beside it. A real glass needn't diffuse by vacancies, which can close up, above all when it's warm.", "method": "Plane-wave PAW DFT in our DFT code, in neutral cells at the host's own lattice, with a Gaussian smearing of 0.1 eV and no vibrational terms. r²SCAN relaxed the atoms to about 0.025 eV/Å, and ran climbing-image elastic bands to 0.06, at the one k-point (¼, ¼, ¼) and without the program's default test that a top has only one unstable direction. Its energies are single points with a search for lower electronic states, on a shifted 2×2×2 mesh, with a smooth cutoff centred on 510 eV, and are extrapolated to no smearing. PBEsol and RPBE have the same structures, scaled to the host's volume in that functional, with no relaxation or search of their own, so a very low barrier can come out negative. They start from r²SCAN's state, or for a foreign guest from V to Ni afresh, with a moment on it.", "search": "The learned potential PET-MAD-S 1.6 tried 24 random vacancies, each with up to three of its nearest like atoms. 23 stayed open at both ends of a hop with a barrier, and each took its easiest such hop. r²SCAN ran 12 of them for the host's own atom, and these are among those that it confirmed. So they aren't a fair sample of all its sites, and probably favour that atom over a guest. A guest starts from that atom's band. The potential also relaxed three bowed paths for it, and r²SCAN ran the lowest that went another way, if that was about as low. Other neighbours' hops, and the vacancy's way back round the guest, weren't tried.", "definitions": "The substitution energy is that of exchanging a host atom for the guest, with both elements as reservoirs. It and the binding count from any lower state to which the host relaxed once its atom was put back (host_settled_by_eV). A vacancy's formation energy is against its own element too. The binding is positive where the guest makes the vacancy cheaper to form. The barrier is the path's top over its start. The activation over the host's own atom is the guest's barrier, less that atom's on the same hop and less the binding. An element's reference is its crystal, relaxed in each functional: double hexagonal close-packed La; body-centred cubic Ta. A rate is (kT/h) exp(−barrier/kT), with that prefactor assumed, for a guest that is already at the start. It ignores the hop back, and so is no rate of diffusion. Neighbours lie within 0.45 Å of the sum of the two covalent radii. Charges and volumes are Bader's, and are null where the program warned of unstable basins at or beside the guest, and for Be, whose charges proved erratic. Moments are Hirshfeld's, and in a host that is otherwise no magnet a small one on the cell alone may be an artefact. atoms_near lists those within 3.6 Å of the guest, by their x, y and z from it in Å. band is at the one k-point, and gives each image's distance of the guest from its start in Å, and its energy in eV. Of the other bands, an unfinished one was usually stopped as too high, so its top is no saddle, and one to no well ends under 0.05 eV below its top. band's_warnings are the program's own codes. estimated_change_at_a_relaxed_volume_eV comes from the pressures and the bulk modulus, and isn't included in any value.", "lab_check": "This sort of host hasn't been checked. In metallic glasses, changes between guests in the main method's mean activation over the host's own atom missed those in measured activation energies of diffusion by 105% of their size.", "known_errors": "Sites differ, and one guest's barriers in one host scatter by a median 60% of their mean. A missed path leaves a barrier too high. Twice as many bowed paths from another seed moved 48 barriers by a mean of 0.000 eV (0.0% of their mean size). Going from the one k-point to the mesh moved 1309 barriers of voids and vacancies by a mean of 0.05 eV (5% of their mean size), and a 3×3×3 mesh then moved 16 voids' barriers by a mean of 0.02 eV (1% of their mean size). VASP's r²SCAN, on the same structures, differed from 23 barriers by a mean of 0.005 eV (0.5% of their mean size). The test of a top's order left 13 voids' barriers unchanged, 12 of them in metallic glasses. Three more, in trial cells of nitrides, gave no comparison, as the repeat found a lower start. No larger cell was tried.", "the_host": {"cells": "3 periodic cells with no surface, chosen from four or five for a low energy and no strong Bragg peak, though so small a cell can be partly ordered or demixed. Learned potentials quenched them from the melt (NEP89, under 1 GPa, at about 600 K/ps; PET-MAD-S 1.6 at about 3000 K/ps), with springs to keep hot anions from pairing. The learned PET-MAD-S 1.6 annealed each briefly and kept whichever of 460 or more local disturbances, swaps of unlike atoms among them, lowered it, and r²SCAN relaxed it to about zero stress. Such a glass can still settle further, and a deposited film can be more porous, less pure or crystalline.", "atoms_in_a_cell": {"N": 36, "Ta": 72}, "in_r²SCAN_without_spin": {"density_g_cm3": 14.87, "one_cell's_rough_bulk_modulus_GPa": 240, "states_at_the_Fermi_level_per_eV_and_atom": 0.42, "mean_Bader_charges_e": {"N": -1.76, "Ta": 0.88}}}, "over_the_hops": {"on_Ta_sites": {"substitution_energy_eV": {"count": 4, "mean": {"r²SCAN": 1.59, "PBEsol": 1.55, "RPBE": 1.44}, "r²SCAN's_range": [1.3, 1.87], "r²SCAN's_standard_error": 0.13, "methods'_agreement_beyond_0.05_eV": {"on_each_member's_sign": {"agree": 4, "disagree": 0}, "on_each_pair's_order": {"agree": 5, "disagree": 1}}}, "binding_to_the_vacancy_eV": null, "barrier_eV": null, "activation_over_the_host's_own_atom_eV": null}}, "hops": [{"hop": 1, "cell": 1, "between_sites_of": "Ta", "no_barrier": "From both sites the guest relaxed to within 1 Å of one place, so it makes no hop between them.", "no_binding": "Beside the vacancy the guest led to an arrangement that is lower for the host's own atom too, and that gain would count as binding.", "doubts": ["At the start, the guest lies over 1 Å from its place in the hop of the host's own atom."], "substitution_energy_eV": {"r²SCAN": 1.45, "PBEsol": 1.6, "RPBE": 1.5}, "barrier_of_the_host's_own_atom_eV": {"r²SCAN": 0.29, "PBEsol": 0.47, "RPBE": 0.35}, "vacancy's_formation_energy_with_no_guest_eV": {"r²SCAN": 2.66, "PBEsol": 2.77, "RPBE": 2.37}, "in_r²SCAN": {"with_no_vacancy": {"distance_from_the_site_Å": 1.0, "neighbours": {"N": {"count": 6, "shortest_Å": 2.46, "mean_Å": 2.72}, "Ta": {"count": 14, "shortest_Å": 2.75, "mean_Å": 3.45}}, "charge_e": 1.31, "volume_Å³": 19.0, "moment_μB": 0.0}, "at_the_start": {"neighbours": {"N": {"count": 6, "shortest_Å": 2.58, "mean_Å": 2.77}, "Ta": {"count": 16, "shortest_Å": 2.76, "mean_Å": 3.6}}, "charge_e": 1.37, "volume_Å³": 19.8, "moment_μB": 0.0, "atoms_near": "N 0.24 -0.15 2.57; N 1.83 1.76 0.66; N 0.88 -0.52 -2.48; Ta -0.97 0.78 -2.47; N -2.75 -0.37 0.58; N 0.25 -2.65 1.08; Ta -1.66 -1.22 2.12; N -1.67 -1.21 -2.17; Ta 1.71 -1.61 2.12; Ta 1.35 2.90 -1.00; Ta 3.35 0.37 0.05; Ta 1.79 1.27 2.61; Ta -1.71 2.98 -0.48; Ta -2.90 -1.99 -0.75"}}}, {"hop": 2, "cell": 1, "between_sites_of": "Ta", "no_barrier": "The guest hardly rests at its start, as its path rises by under 0.05 eV, on the band or in the single points.", "no_binding": "The pair falls from its start with hardly any barrier, so that is no resting place.", "substitution_energy_eV": {"r²SCAN": 1.87, "PBEsol": 1.8, "RPBE": 1.74}, "barrier_of_the_host's_own_atom_eV": {"r²SCAN": 1.17, "PBEsol": 1.09, "RPBE": 1.15}, "vacancy's_formation_energy_with_no_guest_eV": {"PBEsol": 1.79, "RPBE": 1.34}, "in_r²SCAN": {"with_no_vacancy": {"distance_from_the_site_Å": 0.3, "neighbours": {"N": {"count": 4, "shortest_Å": 2.35, "mean_Å": 2.44}, "Ta": {"count": 14, "shortest_Å": 2.81, "mean_Å": 3.31}}, "charge_e": 1.26, "volume_Å³": 17.2, "moment_μB": 0.0}, "at_the_start": {"neighbours": {"N": {"count": 4, "shortest_Å": 2.35, "mean_Å": 2.44}, "Ta": {"count": 14, "mean_Å": 3.4}}, "charge_e": 1.29, "volume_Å³": 18.1, "moment_μB": 0.0, "atoms_near": "N -1.69 1.62 -0.18; N 2.34 0.31 -0.57; N -1.85 -1.45 -0.80; N -1.05 -0.07 2.26; Ta -1.79 -1.83 1.28; Ta 2.28 -1.77 -0.69; Ta -0.76 1.97 -2.19; Ta 2.63 0.61 1.49; Ta 1.95 2.18 -1.13; Ta -0.36 -2.90 -1.34; Ta -0.53 3.29 0.35; Ta -2.54 1.35 1.79; Ta -2.19 -0.48 -2.59; Ta 0.00 1.80 3.00; Ta 0.34 -1.32 3.32"}}}, {"hop": 3, "cell": 2, "between_sites_of": "Ta", "no_barrier": "From both sites the guest relaxed to within 1 Å of one place, so it makes no hop between them.", "no_binding": "The guest's places with and without the vacancy are 1.4 Å apart, so the difference between two sites might count as binding.", "substitution_energy_eV": {"r²SCAN": 1.3, "PBEsol": 1.16, "RPBE": 1.14}, "barrier_of_the_host's_own_atom_eV": {"r²SCAN": 0.72, "PBEsol": 0.58, "RPBE": 0.71}, "vacancy's_formation_energy_with_no_guest_eV": {"r²SCAN": 1.71, "PBEsol": 1.98, "RPBE": 1.4}, "in_r²SCAN": {"with_no_vacancy": {"distance_from_the_site_Å": 0.5, "neighbours": {"N": {"count": 4, "shortest_Å": 2.56, "mean_Å": 2.73}, "Ta": {"count": 13, "shortest_Å": 2.74, "mean_Å": 3.34}}, "charge_e": 0.89, "volume_Å³": 19.9, "moment_μB": 0.0}, "at_the_start": {"neighbours": {"N": {"count": 4, "shortest_Å": 2.49, "mean_Å": 2.75}, "Ta": {"count": 16, "shortest_Å": 3.08, "mean_Å": 3.63}}, "charge_e": 1.34, "volume_Å³": 21.0, "moment_μB": 0.0, "atoms_near": "N -1.52 1.92 0.40; N 0.68 -1.68 -1.86; N -0.47 0.06 2.87; N 2.11 2.05 0.58; Ta -1.23 -1.80 2.18; Ta 0.20 2.88 1.12; Ta 2.16 -0.25 -2.26; Ta -1.23 2.21 -2.00; Ta 0.41 -3.26 -0.49; Ta 1.49 -0.87 3.14; Ta 1.66 2.91 -1.30"}}}, {"hop": 4, "cell": 3, "between_sites_of": "Ta", "no_barrier": "From both sites the guest relaxed to within 1 Å of one place, so it makes no hop between them.", "no_binding": "The guest's places with and without the vacancy are 1.3 Å apart, so the difference between two sites might count as binding.", "doubts": ["At the start, the guest lies over 1 Å from its place in the hop of the host's own atom."], "substitution_energy_eV": {"r²SCAN": 1.75, "PBEsol": 1.64, "RPBE": 1.4}, "barrier_of_the_host's_own_atom_eV": {"r²SCAN": 0.5, "PBEsol": 0.61, "RPBE": 0.48}, "vacancy's_formation_energy_with_no_guest_eV": {"PBEsol": 2.78, "RPBE": 2.59}, "in_r²SCAN": {"with_no_vacancy": {"distance_from_the_site_Å": 0.1, "neighbours": {"N": {"count": 5, "shortest_Å": 2.35, "mean_Å": 2.42}, "Ta": {"count": 15, "shortest_Å": 2.97, "mean_Å": 3.52}}, "charge_e": 1.36, "volume_Å³": 17.6, "moment_μB": 0.0}, "at_the_start": {"neighbours": {"N": {"count": 5, "shortest_Å": 2.28, "mean_Å": 2.65}, "Ta": {"count": 14, "shortest_Å": 2.92, "mean_Å": 3.58}}, "charge_e": 1.52, "volume_Å³": 19.9, "moment_μB": 0.0, "atoms_near": "N -0.29 -2.20 -0.52; N -1.86 1.55 -0.43; N 1.11 2.28 -0.72; N 2.23 0.01 -1.51; Ta 2.68 1.14 0.13; Ta -3.12 -0.25 0.07; N -0.65 -0.50 -3.05; Ta -1.43 2.52 1.60; Ta 2.44 -1.16 2.19; Ta -0.64 -2.50 -2.41; Ta 1.18 -3.31 0.32; Ta 1.34 1.43 2.97; Ta -0.56 3.29 -1.29"}}}], "run_times": ["r²SCAN relaxations and elastic bands in our DFT code, for a hop into a vacancy, 8 runs (107 atoms): 17 to 65 s each on one H200.", "searches for lower electronic states, and single points in r²SCAN, PBEsol and RPBE, in our DFT code, 10 runs (107 to 108 atoms): 44 to 171 s each on one H200.", "a search for paths on the learned potential PET-MAD-S 1.6, 4 runs (107 atoms): 66 to 986 s each on 4 vCPUs (AMD EPYC).", "searches for lower electronic states, and single points in r²SCAN, PBEsol and RPBE, in our DFT code, 3 runs (107 atoms): 1,117 to 1,468 s each on 16 vCPUs (AMD EPYC).", "r²SCAN relaxations in our DFT code, of a guest on the host's site, 4 runs (108 atoms): 365 to 799 s each on 8 vCPUs (AMD EPYC, Intel Xeon).", "searches for lower electronic states, and single points in r²SCAN, PBEsol and RPBE, in our DFT code, 2 runs (107 to 108 atoms): 56 to 172 s each on one H100.", "r²SCAN relaxation of an element's crystal in our DFT code, 2 runs (1 to 4 atoms): 11 to 338 s each on 8 vCPUs (AMD EPYC).", "PBEsol relaxation of an element's crystal in our DFT code, 2 runs (1 to 4 atoms): 8 to 19 s each on 8 vCPUs (AMD EPYC).", "RPBE relaxation of an element's crystal in our DFT code, 2 runs (1 to 4 atoms): 9 to 20 s each on 8 vCPUs (AMD EPYC)."]}